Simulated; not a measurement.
{"molecule": "MoF5(NCO)", "what": "The cross section and rate for the ionisation of pentafluoro(isocyanato)molybdenum by electrons, with its polarisability, in the gas", "formula": "CF5MoNO", "ligands": {"NCO": "isocyanato"}, "about": "Each species is calculated as one molecule in vacuum, in its lowest form found. Molecules are chosen to fill series, and some have never been made.", "series": ["The ions of MoF5X, in the gas"], "method": {"structure": "The lowest form found of the neutral, a singlet, from starts that the learned potential OrbMol-v2 proposed. It was relaxed in ωB97X-D3(BJ), in PySCF.", "cross_section": "The binary-encounter-Bethe (BEB) model of Kim and Rudd (Phys. Rev. A 50, 3954), a formula with no fitted constant, on the binding and kinetic energies of Hartree–Fock orbitals from PySCF 2.15.1. Those are in def2-TZVP. The level with the largest share (100%) of the orbital that ωB97X-D3(BJ)'s ion lacks is moved to ωB97M-V's vertical ionisation energy, as is any that lies above that, and the others keep Hartree–Fock's energies, which are often too deep. The rates depend strongly on those levels, so they're rougher than the peak. It's the total over all the ions that a collision gives, but leaves out excitation followed by autoionisation. Orbitals of like energies are listed together. Atoms beyond Ne have that basis uncontracted, and SBKJC core potentials, after Huo and Kim (Chem. Phys. Lett. 319, 576). Ionisation from those cores is left out.", "on_G₀W₀'s_levels": "The same sum, on ωB97X-D3(BJ)'s orbitals in that basis, with their binding energies from PySCF's G₀W₀ (density-fitted, by analytic continuation), and with no level moved. Each estimates a band of the photoelectron spectrum, without spin–orbit coupling, though beyond about 20 eV a real band often breaks up into satellites. Levels that DFT puts deeper than 40 eV only keep DFT's energies, and are marked so. A level's make-up is Löwdin's, in the free atoms' orbitals.", "dipole_and_polarisability": "ωB97M-V without its VV10 term, in PySCF, with all electrons in x2c-TZVPPall and diffuse functions. The polarisability is the electronic part alone, from the dipole in small static fields."}, "checks_against_measurements": ["On 1 measured peak cross section of a transition metal's compound, BEB on Hartree–Fock's levels is off by 0.30 Å² (2.0%), but that is too few to judge. BEB on G₀W₀'s levels is off by 9.7%.", "The rates, and the cross sections away from the peak, aren't checked.", "On 23 measured first photoelectron bands of transition metals' compounds (mostly closed shells), G₀W₀ is off by a mean of 0.25 eV (2.6%) and at most 0.7 eV, which passes the limit of 5% that was set beforehand. Their deeper levels aren't checked.", "On 16 measured polarisabilities (of hydrides, halides, three metallocenes and OsO4), ωB97M-V is off by a mean of 0.31 Å³ (3.6%), which passes the limit of 6% that was set beforehand, as do its trends. It had no case like this one, so this counts as unchecked."], "vertical_ionisation_energy_eV": {"ωB97M-V": 12.29, "PBE0-D3(BJ)": 12.27, "r²SCAN-D4": 12.07, "B2GP-PLYP-D3(BJ)": 12.42}, "Hartree–Fock_orbitals_[binding_eV,kinetic_eV,electrons]": [[14.0, 54.8, 4, "moved to the ionisation energy"], [18.0, 89.1, 6], [18.5, 86.6, 8], [19.0, 74.8, 4], [19.4, 59.4, 4], [19.6, 79.7, 2], [21.0, 67.3, 4], [21.2, 72.1, 4], [21.7, 74.4, 2], [22.5, 78.5, 2], [23.6, 62.1, 2], [35.5, 60.2, 2], [41.9, 76.0, 2], [43.4, 108.4, 6], [44.5, 104.0, 4], [60.0, 51.7, 6], [91.7, 33.8, 2], [312.3, 435.9, 2], [425.8, 601.7, 2], [562.9, 794.5, 2], [716.9, 1013.4, 10]], "BEB_cross_section_Å²": {"15 eV": 0.319, "20 eV": 1.12, "30 eV": 4.5, "50 eV": 8.53, "70 eV": 10.4, "100 eV": 11.3, "200 eV": 10.6, "500 eV": 7.07, "1000 eV": 4.53}, "its_peak": {"eV": 118, "Å²": 11.4}, "BEB_rate_coefficient_for_Maxwellian_electrons_m³_per_s": {"kT = 2 eV": {"value": 4.2e-17, "with_the_methods'_highest_and_lowest_ionisation_energies": [3.9e-17, 4.8e-17]}, "kT = 3 eV": {"value": 5.3e-16, "with_the_methods'_highest_and_lowest_ionisation_energies": [5e-16, 5.7e-16]}, "kT = 5 eV": {"value": 5.4e-15, "with_the_methods'_highest_and_lowest_ionisation_energies": [5.2e-15, 5.6e-15]}, "kT = 10 eV": {"value": 4.3e-14, "with_the_methods'_highest_and_lowest_ionisation_energies": [4.3e-14, 4.4e-14]}}, "on_G₀W₀'s_levels": {"G₀W₀_levels_[binding_eV,kinetic_eV,electrons,make-up]": [[12.6, 60.0, 4, "52% N 2p, 31% O 2p"], [15.0, 91.4, 6, "99% F 2p"], [15.5, 88.7, 8, "96% F 2p"], [16.1, 85.1, 4, "95% F 2p"], [16.5, 81.3, 2, "88% F 2p"], [17.1, 55.5, 4, "38% O 2p, 28% C 2p"], [17.8, 77.1, 2, "69% F 2p"], [17.9, 59.6, 4, "49% F 2p, 26% Mo 4d"], [18.1, 66.9, 2, "69% F 2p, 31% Mo 4d"], [18.7, 75.1, 2, "57% O 2p"], [19.0, 79.8, 2, "70% F 2p, 21% Mo 4d"], [20.0, 62.6, 2, "35% N 2p, 22% Mo 4d"], [30.0, 61.8, 2, "46% N 2s, 26% C 2p"], [35.5, 77.3, 2, "55% O 2s"], [36.5, 110.1, 6, "94% F 2s"], [37.3, 105.0, 4, "84% F 2s"], [52.3, 50.9, 6, "94% Mo 4p", "DFT's"], [79.5, 33.6, 2, "97% Mo 4s", "DFT's"], [285.1, 435.2, 2, "99% C 1s", "DFT's"], [394.2, 601.2, 2, "100% N 1s", "DFT's"], [526.0, 793.7, 2, "100% O 1s", "DFT's"], [675.0, 1012.9, 10, "100% F 1s", "DFT's"]], "BEB_cross_section_Å²": {"15 eV": 0.26, "20 eV": 2.22, "30 eV": 6.61, "50 eV": 11.3, "70 eV": 13.3, "100 eV": 14.2, "200 eV": 12.9, "500 eV": 8.48, "1000 eV": 5.38}, "its_peak": {"eV": 110, "Å²": 14.2}, "BEB_rate_coefficient_for_Maxwellian_electrons_m³_per_s": {"kT = 2 eV": 5.4e-17, "kT = 3 eV": 7.9e-16, "kT = 5 eV": 8.3e-15, "kT = 10 eV": 6.3e-14}, "agreement": "Its first level, at 12.56 eV, is 2% above ωB97M-V's vertical ionisation energy. Its peak is 25% above that on Hartree–Fock's levels, and its rate at kT = 3 eV is 51% above theirs."}, "in_ωB97M-V": {"dipole_moment_D": 1.76, "mean_polarisability_Å³": 11.5}, "atoms_in_ωB97X-D3(BJ)_Å": "Mo 0.000 0.000 0.000; F -1.251 -0.408 -1.270; F -0.867 -1.122 1.150; F -1.061 1.383 0.543; F 1.010 -1.397 -0.599; F 0.812 1.102 -1.208; O 2.867 0.937 3.022; C 2.100 0.686 2.196; N 1.297 0.423 1.329", "run_times": ["ωB97X-D3(BJ) relaxations of a neutral species, with its vibrations, and its single points in four functionals and with spin–orbit coupling, and its ions at that structure, its Hartree–Fock orbitals and its dipole in small fields, in PySCF (9 atoms): 1,382 s on 8 vCPUs (AMD EPYC).", "ωB97X-D3(BJ) single points of a neutral and its cation, with the neutral's Hartree–Fock orbitals and G0W0 levels, in PySCF (9 atoms): 199 s on 8 vCPUs (AMD EPYC)."]}